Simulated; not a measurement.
{"formula": "Bi3SbTe6", "space_group": "R-3m", "property": "a dopant's or impurity's charge states, levels and formation energy", "of": {"defect": "interstitial Mg"}, "series": ["Guests between the atoms in Bi3SbTe6 (R-3m)", "Mg between the atoms in different crystals"], "results": {"r²SCAN+rVV10": {"method": {"name": "r²SCAN+rVV10 supercell at one k-point, searched from several starting structures in PBEsol, corrected for its size, and set against HSE06's band edges, with the energies of the states that are stable or nearly so from a larger supercell of 120 atoms at four k-points", "program": "VASP 6.6.1 for the supercells and the alignment of the band edges, and our DFT code for the host's permittivities, gap in HSE06 and competing phases, with our own scripts for the search, the relaxations and the size correction", "known_error": "As it's run here, against 10 measured levels of interstitials (all in Si or Ge), this method was 0.08 eV off on average, or 7% of the gap (18% at worst), where guessing mid-gap is 27% off. Any that it didn't find in the gap (2) count as at its edge. That passed our mark. For impurities of all sorts it missed our pass mark in Ge, since it lacked over a fifth of the levels and it often mistook the change from one guest to another: 29 levels were 24% of the gap off on average, and mostly too high. The tests of the method as it's run here weren't blind: the calculation, and our rules for which values count, were refined after results on those cases had been seen, though nothing was fitted to them. Formation energies were checked only for 8 interstitial 3d metals in Si, and were 0.43 eV (16%) from measured ones on average, and mostly too low.", "formation_energies": "They are VASP's, all lowered by 0.02 eV, which is our DFT code's difference from it on single points at a charge of +2, each with its own elements. That is because VASP's PAW files here are lighter."}, "values": {"host_band_gap_in_HSE06_eV": 0.7, "stable_charges": [2, 1, 0], "further_charges_may_be_stable": true, "transition_levels": [{"charges": "+2/+1", "rests_on": "a hydrogen-like model with r²SCAN's band mass", "above_valence_band_eV": 0.69, "below_conduction_band_eV": 0.0, "kind": "shallow donor"}, {"charges": "+1/0", "rests_on": "a hydrogen-like model with r²SCAN's band mass", "above_valence_band_eV": 0.7, "below_conduction_band_eV": 0.0, "kind": "shallow donor"}], "formation_energy_with_fermi_level_at_valence_band_top_eV": {"+2": 0.1, "+1": 0.79, "0": 1.49}, "formation_energy_with_fermi_level_in_mid_gap_eV": 0.8, "growth_for_these_energies": {"favours_the_defect": "most", "chemical_potentials_from_elements_at_0_K_eV": {"Mg": -1.83}, "in_equilibrium_with": ["elemental Sb", "solid Sb₂Te₃ from the Materials Project", "solid MgTe from the Materials Project"]}}, "bader_charges": {"method": "Bader's partition of r²SCAN+rVV10's density in our DFT code, on VASP's structures and spins, in units of e. They are usually much smaller than formal charges.", "by_the_cell's_charge": {"+2": {"guest": 1.62, "nearest_neighbours": [{"element": "Sb", "count": 2, "mean_charge": 0.58, "in_the_perfect_crystal": 0.58}, {"element": "Te", "count": 6, "mean_charge": -0.6, "in_the_perfect_crystal": -0.39}]}}}, "second_code": {"method": "Our DFT code repeated the stable states in r²SCAN+rVV10 as single points on VASP's structures and spins, with its own PAW files and its own energies of the elements. It then searched each for a lower electronic state, with the spin free and the atoms held. The structures, the band edges, any change in a larger supercell and any hydrogen-like estimate are taken from the first calculation, so those aren't checked.", "formation_energy_from_the_elements_in_mid_gap": {"VASP_eV": -1.02, "dft_eV": -1.04, "difference_as_percent": -1.7}, "search_by_charge": {"+2": "It found no state more than 0.05 eV lower."}}}, "HSE06": {"method": {"name": "HSE06 supercell at one k-point, with the atoms relaxed from where r²SCAN+rVV10 left them after a search in PBEsol, and corrected for its size, with r²SCAN+rVV10's changes of energy in a larger supercell of 120 atoms at four k-points", "program": "Our DFT code, after the semilocal runs in VASP 6.6.1, with our own scripts for the search, the relaxations and the size correction", "known_error": "As it's run here, against 9 measured levels of interstitials (all in Si or Ge), this method was 0.13 eV off on average, or 12% of the gap (28% at worst), where guessing mid-gap is 26% off. Any that it didn't find in the gap (2) count as at its edge. That missed our pass mark, since it lacked over a fifth of the levels. It gave no value for 1 more. For impurities of all sorts it missed our pass mark in Ge, since it lacked over a fifth of the levels and it often mistook the change from one guest to another: 30 levels were 24% of the gap off on average, and mostly too high. The tests of the method as it's run here weren't blind: the calculation, and our rules for which values count, were refined after results on those cases had been seen, though nothing was fitted to them."}, "values": {"host_band_gap_eV": 0.72, "stable_charges": [2, 1, 0], "further_charges_may_be_stable": true, "transition_levels": [{"charges": "+2/+1", "rests_on": "a hydrogen-like model with r²SCAN's band mass", "above_valence_band_eV": 0.72, "below_conduction_band_eV": 0.0, "kind": "shallow donor"}, {"charges": "+1/0", "rests_on": "a hydrogen-like model with r²SCAN's band mass", "above_valence_band_eV": 0.72, "below_conduction_band_eV": 0.0, "kind": "shallow donor"}]}}, "DD-RSH-CAM": {"method": {"name": "DD-RSH-CAM supercell at one k-point, with the atoms relaxed from where r²SCAN+rVV10 left them after a search in PBEsol, and corrected for its size, with r²SCAN+rVV10's changes of energy in a larger supercell of 120 atoms at four k-points", "program": "Our DFT code, after the semilocal runs in VASP 6.6.1, with our own scripts for the search, the relaxations and the size correction", "known_error": "As it's run here, against 9 measured levels of interstitials (all in Si or Ge), this method was 0.23 eV off on average, or 20% of the gap (54% at worst), and mostly too high, where guessing mid-gap is 26% off. Any that it didn't find in the gap (2) count as at its edge. That missed our pass mark, since it lacked over a fifth of the levels. It gave no value for 1 more. For impurities of all sorts it missed our pass mark in Ge, since it lacked over a fifth of the levels and it often mistook the change from one guest to another: 30 levels were 23% of the gap off on average, and mostly too high. The tests of the method as it's run here weren't blind: the calculation, and our rules for which values count, were refined after results on those cases had been seen, though nothing was fitted to them."}, "values": {"host_band_gap_eV": 0.56, "stable_charges": [2, 1, 0], "further_charges_may_be_stable": true, "transition_levels": [{"charges": "+2/+1", "rests_on": "a hydrogen-like model with r²SCAN's band mass", "above_valence_band_eV": 0.56, "below_conduction_band_eV": 0.0, "kind": "shallow donor"}, {"charges": "+1/0", "rests_on": "a hydrogen-like model with r²SCAN's band mass", "above_valence_band_eV": 0.56, "below_conduction_band_eV": 0.0, "kind": "shallow donor"}]}}}, "agreement": "The functionals r²SCAN+rVV10, HSE06 and DD-RSH-CAM agree that this defect can turn positive (a donor level), and that it is stable at a charge of +2, +1 and 0. A level counts here however deep it is, and needn't dope the crystal. Further charges may be stable in each. Of the levels that can be compared, (+2/+1) differs most: r²SCAN+rVV10, HSE06 and DD-RSH-CAM make it shallow by the same hydrogen-like model, and differ by 1% of the gap. These results aren't independent: the hybrids start from r²SCAN+rVV10's structures and spins, or from each other's, and try no other charge, and r²SCAN+rVV10 takes HSE06's band edges.", "formation_energy_from_the_elements_in_mid_gap": {"about": "The guest comes from its element at 0 K, and any atom that it replaces returns to its own, so no compound limits their chemical potentials. The Fermi level is in the middle of HSE06's gap, and each method has its own lowest charge there. The elements have r²SCAN's structures and magnetic orders in each method, but for weak moments and moves worth under 0.05 eV, and any change that r²SCAN found in a larger supercell is added in each. Unless it's noted otherwise, the r²SCAN and rev-vdW-DF2 values are VASP's, shifted by our DFT code's difference from it on single points in r²SCAN. The HSE06 value comes from the same code and supercells as its levels, with no dispersion forces. The rev-vdW-DF2 value comes from single points in VASP on r²SCAN's structures and spins, at each charge within 0.5 eV of the lowest in r²SCAN. HSE06's and rev-vdW-DF2's formation energies haven't been checked against measurements.", "r²SCAN+rVV10": {"program": "VASP, shifted towards our DFT code", "charge": 2, "energy_eV": -1.04}, "HSE06": {"program": "our DFT code", "charge": 2, "energy_eV": -1.06, "by_charge_with_fermi_level_at_valence_band_top_eV": {"+2": -1.78}}, "rev-vdW-DF2": {"program": "VASP, shifted towards our DFT code", "charge": 2, "energy_eV": -0.83}, "agreement": {"on_the_sign": "they agree", "spread_eV": 0.23, "spread_as_percent_of_the_mean_size": 24}}, "explaining_quantities": {"about": "These are for the first supercell, and the charges that came out stable, except those whose energy is only an estimate. Each functional relaxes from the last one's structure, and stops once it's predicted to gain under 8 meV more (16 in r²SCAN, after its first step), so distances may be a few hundredths of an Å off its own minimum, or still the last one's. One k-point can split bonds that should be equal, by as much as 6% for a soft centre in a narrow gap, and so a splitting of that size doesn't show a real distortion. A guest's move off its site may be false too. Orbitals are Kohn–Sham ones at the supercell's one k-point, which misses the band edges, and count from that functional's own valence-band top with no correction for the cell's charge, so they aren't transition levels. The nearest atoms needn't all be bonded.", "host_band_edges_on_r²SCAN+rVV10's_structure_with_the_mean_potentials_aligned": {"r²SCAN+rVV10": {"valence_band_top_eV": 0.0, "conduction_band_bottom_eV": 0.53}, "HSE06": {"valence_band_top_eV": -0.16, "conduction_band_bottom_eV": 0.54}}, "host_static_permittivity_in_r²SCAN_principal_values": [25.4, 127.7, 127.7], "r²SCAN+rVV10": {"moments_and_shares": "within VASP's atomic spheres", "by_charge": {"+2": {"nearest_atoms_Å": {"Te": [2.91, 2.91, 2.91, 2.91, 2.93, 2.94], "Sb": [3.42, 3.43]}, "largest_move_of_a_host_atom_Å": 0.24, "the_cell's_moment_μB": 0, "highest_filled_orbital": {"eV": -0.42, "percent_on_the_guest": 0}, "lowest_empty_orbital": {"eV": 0.93, "percent_on_the_guest": 2}}}}, "HSE06": {"moments_and_shares": "Hirshfeld's and Voronoi's, in our DFT code", "by_charge": {"+2": {"nearest_atoms_Å": {"Te": [2.92, 2.92, 2.92, 2.92, 2.94, 2.94], "Sb": [3.43, 3.43]}, "largest_move_of_a_host_atom_Å": 0.24, "the_cell's_moment_μB": 0, "highest_filled_orbital": {"eV": -0.38, "percent_on_the_guest": 0}, "lowest_empty_orbital": {"eV": 1.19, "percent_on_the_guest": 3}}}}, "DD-RSH-CAM": {"moments_and_shares": "Hirshfeld's and Voronoi's, in our DFT code", "by_charge": {"+2": {"nearest_atoms_Å": {"Te": [2.91, 2.92, 2.92, 2.92, 2.93, 2.94], "Sb": [3.42, 3.42]}, "largest_move_of_a_host_atom_Å": 0.24, "the_cell's_moment_μB": 0, "highest_filled_orbital": {"eV": -0.43, "percent_on_the_guest": 0}, "lowest_empty_orbital": {"eV": 0.99, "percent_on_the_guest": 5}}}}}, "structure": {"host": {"relaxed_in": "r²SCAN+rVV10", "relaxed_by": "our DFT code", "cell": {"a": 8.738, "c": 31.27}, "sites": [["Bi", "18h", 0.1658, 0.8342, 0.7317], ["Sb", "6c", 0, 0, 0.3973], ["Te", "3a", 0, 0, 0], ["Te", "6c", 0, 0, 0.2124], ["Te", "9e", 0.5, 0, 0], ["Te", "18h", 0.162, 0.838, 0.5479]], "starting_structure": "an ordered model of a disordered alloy, made by putting other elements into a structure from the Materials Project or the Crystallography Open Database and relaxing it with the learned potential PET-OMat"}, "defect_in_r²SCAN+rVV10": {"supercell_vectors_Å": [[-4.369, -2.523, -10.423], [8.738, 5.045, -10.423], [0.0, -15.135, 0.0]], "the_16_nearest_atoms_from_the_guest_by_charge_Å": {"+2": [["Te", -2.14, 1.24, -1.54], ["Te", -0.01, 2.47, 1.54], ["Te", 0.0, -2.47, -1.54], ["Te", 2.13, -1.25, 1.54], ["Te", 2.15, 1.24, -1.55], ["Te", -2.15, -1.25, 1.56], ["Sb", 0.03, 0.01, -3.42], ["Sb", -0.03, -0.02, 3.43], ["Te", -0.01, 5.06, -1.4], ["Te", 4.39, 2.53, 1.38], ["Te", -4.38, 2.53, 1.41], ["Te", 4.38, -2.54, -1.4], ["Te", 0.01, -5.06, 1.41], ["Te", -4.39, -2.54, -1.37], ["Bi", -2.17, 3.82, -3.21], ["Bi", 2.23, -3.79, -3.21]]}}}, "notes": {"on all the methods": ["Charges from +4 to 0 were calculated, in a supercell of 60 atoms whose images lie 11.6 Å apart. There, at one mean-value k-point, away from Γ, VASP relaxed 54 defect structures with PBEsol, and then, with r²SCAN+rVV10, the best at each charge that the defect held. A relaxation stops, often at its first step in the second functional, once it is predicted to gain under 4 meV more in the first or 8 meV in the second (16 after its first step), and that gain is counted. One that runs out of steps may have up to 50 meV left. The size correction (after Kumagai and Oba) uses a static permittivity of 25 to 128 by axis. Of the structures in PBEsol, 24 began from random places, at a charge of +2. An earlier best structure at each such charge was also relaxed further in PBEsol, towards a tolerance of 0.2 meV. Where PBEsol left other forms near the best there, the lowest few were relaxed in r²SCAN+rVV10 too. Last, two in PBEsol began from the best structure of a nearby charge. That stage found no clearly lower state that is counted.", "No run was made at a negative charge, since the search stops where PBEsol shows no level of the defect's own for more electrons, so such a state isn't ruled out.", "Only its likeliest places and some random ones were calculated, so a lower one may have been missed.", "A guest that takes a host atom's site, and leaves that atom between the others, can count as this defect too, but the search often misses such forms. The values aren't compared with those of the two as separate defects, which may cost less.", "Only the nearest neighbours are listed, so longer bonds may be left out.", "Every value leaves out spin–orbit coupling, which in r²SCAN+rVV10 narrows the host's gap by 0.46 eV (84%).", "The host was relaxed with its symmetry kept. On a coarser k-mesh that both codes took, VASP's gap with the supercell's PAW files differs from our DFT code's in HSE06 by −0.063 eV (−9.0%), and in DD-RSH-CAM by −0.051 eV (−9.0%). The conduction-band bottom is set by our DFT code's gap, so depths below it from VASP's cells would change by as much against VASP's own.", "DD-RSH-CAM's share of exact exchange comes from the electronic permittivity in r²SCAN, and wasn't made self-consistent. Fitted to the screening in the random-phase approximation on r²SCAN's bands, its inverse range is 1.16 Å⁻¹.", "Spin–orbit coupling closes the host's gap in r²SCAN, or nearly does, and may invert its bands, so that gap's change may understate how far the edges move.", "The search can still miss a lower structure. In 91 settled defects of a random sample, twelve further random starting structures at each charge that they held lowered the least energy at some Fermi level by over 0.1 eV in 11, in r²SCAN's first supercell. The median of those falls was 0.4 eV (17% of the gap), and the largest 1.9 eV. Counting unstable charges too, 27 of 424 states fell by over 0.1 eV. This record's search had one more round than was tested there, and how often that still misses a structure wasn't measured.", "To scale any error here, 0.1 eV is 14% of this crystal's gap in HSE06. The tests and other runs of ours that the methods' notes cite mostly used earlier builds of the programs."], "on r²SCAN+rVV10": ["Aligned by the mean electrostatic potential, HSE06's valence-band top lies 0.16 eV below r²SCAN+rVV10's, and its conduction-band bottom level with r²SCAN+rVV10's, whose gap is 0.53 eV with the supercell's settings. Unless it is said below, a deep level stays put while those edges move, so its depth changes by that edge's shift.", "With r²SCAN+rVV10, VASP also relaxed the states that are stable or nearly so in a larger supercell, of 120 atoms whose images lie 16.9 Å apart, and corrected them likewise. That changed their energies by −0.01 eV at +2. In that cell they and the perfect crystal were last relaxed with four k-points in place of one, which by itself changed their energies by up to 0.01 eV. The results include those changes, while the structures are the first cell's. Any other charge takes the change of the nearest one that was repeated. Counting from the valence-band top, the first cell alone gave (+2/+1) shallow, under 0.01 eV from the conduction-band bottom by a hydrogen-like model; (+1/0) shallow, under 0.01 eV from the conduction-band bottom by a hydrogen-like model.", "The level (+2/+1) is shallow: no deeper state of its electron was found by a search that began in PBEsol, and a hydrogen-like model with a calculated band mass of 0.19 free-electron masses binds it by under 0.01 eV. The level (+1/0) is shallow: no deeper state of its electron was found by a search that began in PBEsol, and a hydrogen-like model with a calculated band mass of 0.19 free-electron masses binds it by under 0.01 eV.", "At a charge of +2, it has 6 Te at 2.91 to 2.94 Å and 2 Sb at 3.42 Å.", "These energies put the crystal 1 meV per atom above its competing phases of other formulas, which is within the functional's error, so it is taken as level with them, which narrows the chemical potentials' range or fixes them. From its element at 0 K, whatever else that would form, it costs 1.84 eV less.", "The chemical potentials rest on energies at 0 K in r²SCAN+rVV10, by our DFT code, of the elements, the host and any competing phases, each relaxed within its symmetry and searched for lower magnetic states in small cells. Those phases were picked from lists of known and predicted crystals by earlier calculations and learned potentials' estimates, so one may have been missed. Unmeasured cells that seem to be only the host with a little of the guest weren't counted."], "on HSE06": ["Our DFT code then relaxed the perfect cell and three of the defect's structures in HSE06, on the same lattice but without dispersion forces. The perfect cell's atoms moved by up to 0.04 Å, which gained 0.05 eV, and the defect's structures were given the same moves beforehand. The valence-band top and the gap of 0.72 eV are HSE06's by our DFT code for the crystal's own cell, whose atoms were relaxed likewise, but on a k-mesh and with its symmetry kept. That widened the gap by 0.02 eV.", "At each structure's end our DFT code searched for a lower electronic state, with the net spin free. The atoms were held in that search, so it can miss a state that is lower only once they have moved. For the states that count it found none more than 0.03 eV lower.", "With r²SCAN+rVV10, VASP also relaxed the states that are stable or nearly so in a larger supercell, of 120 atoms whose images lie 16.9 Å apart, and corrected them likewise. That changed their energies by −0.01 eV at +2. In that cell they and the perfect crystal were last relaxed with four k-points in place of one, which by itself changed their energies by up to 0.01 eV. HSE06 wasn't run in that cell, and its energies at those charges are given the same changes. Any other charge takes the change of the nearest one that was repeated.", "As the Fermi level rises through the gap, the defect's charge goes from +2 to +1, then 0. (+2/+1) is shallow: no deeper state of its electron was found, and a hydrogen-like model with a calculated band mass of 0.19 free-electron masses binds it by under 0.01 eV. (+1/0) is shallow: no deeper state of its electron was found, and a hydrogen-like model with a calculated band mass of 0.19 free-electron masses binds it by under 0.01 eV. No negative state was found to be stable in the gap.", "Counting from the valence-band top, the study from r²SCAN+rVV10's energies, in HSE06's gap of 0.70 eV on r²SCAN's structure, has (+2/+1) shallow, under 0.01 eV from the conduction-band bottom by a hydrogen-like model; (+1/0) shallow, under 0.01 eV from the conduction-band bottom by a hydrogen-like model.", "At a charge of +2, it has 6 Te at 2.93 Å and 2 Sb at 3.43 Å.", "At a charge of 0 it can rearrange, but the best such structure that was found misses being stable by 0.80 eV where it comes nearest: it has 4 Te at 2.73 to 2.97 Å and 1 Sb at 2.95 Å, and one Te atom has moved 1.0 Å away from it.", "The defect's own relaxation in HSE06 gained 0.01 eV at +2, 0.03 eV at +1 and 0.06 eV at 0.", "A shallow level's depth isn't the hybrid's own, since the model takes the mass and permittivity that the study in r²SCAN used."], "on DD-RSH-CAM": ["Our DFT code then relaxed the perfect cell and three of the defect's structures in DD-RSH-CAM, on the same lattice but without dispersion forces. The perfect cell's atoms moved by up to 0.02 Å, which gained 0.01 eV, and the defect's structures were given the same moves beforehand. The valence-band top and the gap of 0.56 eV are DD-RSH-CAM's by our DFT code for the crystal's own cell, whose atoms were relaxed likewise, but on a k-mesh and with its symmetry kept. That hardly changed the gap. DD-RSH-CAM's share of exact exchange falls from 100% at short range to 4% at long range, which is the inverse of the crystal's electronic permittivity, and is half way between at 0.4 Å.", "At each structure's end our DFT code searched for a lower electronic state, with the net spin free. The atoms were held in that search, so it can miss a state that is lower only once they have moved. For the states that count it found none more than 0.03 eV lower.", "With r²SCAN+rVV10, VASP also relaxed the states that are stable or nearly so in a larger supercell, of 120 atoms whose images lie 16.9 Å apart, and corrected them likewise. That changed their energies by −0.01 eV at +2. In that cell they and the perfect crystal were last relaxed with four k-points in place of one, which by itself changed their energies by up to 0.01 eV. DD-RSH-CAM wasn't run in that cell, and its energies at those charges are given the same changes. Any other charge takes the change of the nearest one that was repeated.", "As the Fermi level rises through the gap, the defect's charge goes from +2 to +1, then 0. (+2/+1) is shallow: no deeper state of its electron was found, and a hydrogen-like model with a calculated band mass of 0.19 free-electron masses binds it by under 0.01 eV. (+1/0) is shallow: no deeper state of its electron was found, and a hydrogen-like model with a calculated band mass of 0.19 free-electron masses binds it by under 0.01 eV. No negative state was found to be stable in the gap.", "Counting from the valence-band top, the study from r²SCAN+rVV10's energies, in HSE06's gap of 0.7 eV, has (+2/+1) shallow, under 0.01 eV from the conduction-band bottom by a hydrogen-like model; (+1/0) shallow, under 0.01 eV from the conduction-band bottom by a hydrogen-like model.", "At a charge of +2, it has 6 Te at 2.92 Å and 2 Sb at 3.42 Å.", "The defect's own relaxation in DD-RSH-CAM gained 0.01 eV at +2, 0.01 eV at +1 and 0.02 eV at 0.", "A shallow level's depth isn't the hybrid's own, since the model takes the mass and permittivity that the study in r²SCAN used."]}, "run_times": ["HSE06 single point, with a search for lower states, in our DFT code (60 atoms): 15 s on one H200.", "HSE06 relaxation, with a search for lower states, in our DFT code (60 atoms): 18 s on one H200.", "HSE06 band edges of the host in our DFT code (20 atoms): 23 s on 16 vCPUs (AMD EPYC).", "HSE06 relaxation of the host's own cell in our DFT code (20 atoms): 63 s on 8 vCPUs (AMD EPYC).", "HSE06 band edges of the host in our DFT code (20 atoms): 155 s on 8 vCPUs (Intel Xeon).", "HSE06 relaxation, with a search for lower states, in our DFT code, 3 runs (61 atoms): 666 to 2,159 s each on 8 vCPUs (Intel Xeon).", "DD-RSH-CAM single point, with a search for lower states, in our DFT code (60 atoms): 30 s on one H200.", "DD-RSH-CAM relaxation, with a search for lower states, in our DFT code (60 atoms): 13 s on one H200.", "DD-RSH-CAM band edges of the host in our DFT code (20 atoms): 44 s on 16 vCPUs (AMD EPYC).", "DD-RSH-CAM relaxation of the host's own cell in our DFT code (20 atoms): 223 s on 8 vCPUs (Intel Xeon).", "DD-RSH-CAM band edges of the host in our DFT code (20 atoms): 134 s on 8 vCPUs (Intel Xeon).", "DD-RSH-CAM relaxation, with a search for lower states, in our DFT code, 3 runs (61 atoms): 883 to 1,731 s each on 8 vCPUs (Intel Xeon).", "HSE06 single point of a reference in our DFT code (2 atoms): 17 s on 8 vCPUs (AMD EPYC).", "r²SCAN+rVV10 single point, with a search for lower states, in our DFT code, 2 runs (60 to 61 atoms): 46 to 68 s each on 8 vCPUs (AMD EPYC).", "r²SCAN+rVV10 single point of a reference in our DFT code (2 atoms): 8 s on 8 vCPUs (Intel Xeon)."]}